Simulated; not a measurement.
{"formula": "Sc4GeTe4", "space_group": "C2/m", "property": "Seebeck coefficient against doping and temperature", "of": {"carriers": "electrons"}, "method": {"name": "Boltzmann equation at a constant relaxation time, on HSE06's bands with spin–orbit coupling, as our own script fitted them to its levels and r²SCAN's", "program": "The DFT code and BoltzTraP2 26.3.1", "known_error": "In our tests on five undoped semimetals at 300 K, it had the wrong sign in two, and missed the measured coefficients by 8 to 79 μV/K, while it gave another, Fe₂VAl, a false gap of about 1 eV. In later tests with the DFT code on ScAs and WSi₂, whose bands overlap by over 1 eV, it had the right signs, and missed their small coefficients by up to 7 μV/K. Our only test on a doped crystal whose bands overlap by over 0.1 eV in r²SCAN was Cu₃SbSe₄, which is really a semiconductor, and there it missed measured coefficients by up to 370 μV/K. Our checks add no k-points between the lines that a note describes, so a value can occasionally be off by several times what they show, above all where many bands cross near an edge, as in a supercell."}, "notes": ["Each mass is that of one parabolic band with as many electrons and the same conductivity or Seebeck coefficient. Those are of the electrons alone, and count the undoped crystal's own among them.", "The values without an axis are for grains of all orientations side by side. In so low a symmetry the axes are the conductivity's principal ones, which are found anew at each doping and temperature.", "While one sign of carrier conducts, the coefficient depends on how the relaxation time changes with energy, and not on its length. The second set of values has scattering in proportion to the density of states, which in doped crystals missed measurements by more, nearly always falling short, and sometimes had the wrong sign. Among undoped semimetals it had the measured sign in CoSi, NbP, NbAs, TaAs and ScAs, but on r²SCAN's bands not in Fe₂VAl.", "Doping only moves the Fermi level in the static crystal's bands, which is crude at 10²¹ per cm³. Phonon drag and polarons are left out, and whether the crystal can be so doped or so heated isn't calculated."], "caution": "Some of these results are doubtful; see the notes after them.", "values": {"net_doping_per_cm3": [1e+18, 1e+19, 1e+20, 1e+21], "seebeck_coefficient_microvolt_per_K": {"300 K": [-22, -22, -27, -23], "600 K": [-31, -33, -43, -43], "900 K": [-34, -35, -48, -60]}, "seebeck_coefficient_with_scattering_by_density_of_states_microvolt_per_K": {"300 K": [12, 11, 1, -12], "600 K": [26, 25, 14, -19], "900 K": [30, 29, 22, -19]}, "seebeck_coefficient_by_axis_microvolt_per_K": {"best conducting": {"300 K": [-23, -23, -26, -24], "600 K": [-35, -36, -42, -48], "900 K": [-38, -39, -61, -67]}, "second": {"300 K": [-26, -27, -34, -23], "600 K": [-40, -41, -53, -42], "900 K": [-45, -47, -49, -57]}, "third": {"300 K": [-15, -16, -21, -20], "600 K": [-18, -19, -29, -37], "900 K": [-16, -17, -29, -51]}}, "conductivity_over_relaxation_time_1e18_per_ohm_m_s": {"300 K": [27, 27, 31, 72], "600 K": [29, 30, 32, 71], "900 K": [33, 33, 35, 71]}, "conductivity_over_relaxation_time_by_axis_1e18_per_ohm_m_s": {"best conducting": {"300 K": [30, 31, 34, 88], "600 K": [32, 32, 35, 87], "900 K": [35, 35, 38, 86]}, "second": {"300 K": [27, 27, 31, 75], "600 K": [30, 30, 34, 75], "900 K": [34, 35, 37, 74]}, "third": {"300 K": [24, 24, 27, 53], "600 K": [26, 26, 28, 52], "900 K": [29, 29, 30, 52]}}, "undoped_seebeck_coefficient_microvolt_per_K": {"300 K": -22, "600 K": -31, "900 K": -34}, "undoped_seebeck_coefficient_with_scattering_by_density_of_states_microvolt_per_K": {"300 K": 12, "600 K": 26, "900 K": 30}, "undoped_seebeck_coefficient_by_axis_microvolt_per_K": {"best conducting": {"300 K": -23, "600 K": -34, "900 K": -38}, "second": {"300 K": -26, "600 K": -39, "900 K": -45}, "third": {"300 K": -15, "600 K": -18, "900 K": -16}}, "undoped_conductivity_over_relaxation_time_1e18_per_ohm_m_s": {"300 K": 27, "600 K": 29, "900 K": 33}, "undoped_conductivity_over_relaxation_time_by_axis_1e18_per_ohm_m_s": {"best conducting": {"300 K": 30, "600 K": 32, "900 K": 34}, "second": {"300 K": 27, "600 K": 30, "900 K": 34}, "third": {"300 K": 24, "600 K": 26, "900 K": 29}}, "undoped_carriers_of_each_sign_per_cm3": {"300 K": 1.3e+20, "600 K": 1.5e+20, "900 K": 1.8e+20}, "fermi_level_above_the_conduction_band_bottom_eV": {"300 K": [0.13, 0.14, 0.17, 0.4], "600 K": [0.12, 0.13, 0.16, 0.39], "900 K": [0.11, 0.11, 0.14, 0.38]}, "conductivity_mass_in_electron_masses": {"300 K": [0.29, 0.29, 0.3, 0.4], "600 K": [0.31, 0.31, 0.32, 0.41], "900 K": [0.34, 0.34, 0.35, 0.43]}, "seebeck_mass_in_electron_masses": {"300 K": [0.78, 0.78, 0.82, 0.85], "600 K": [0.81, 0.81, 0.83, 0.85], "900 K": [0.83, 0.83, 0.84, 0.84]}, "highest_power_factor_over_relaxation_time_1e10_W_per_m_K2_s": {"300 K": 3.8, "600 K": 14, "900 K": 25}, "doping_at_that_power_factor_per_cm3": {"300 K": 6e+20, "600 K": 8e+20, "900 K": 9e+20}, "seebeck_coefficient_at_that_power_factor_microvolt_per_K": {"300 K": -27, "600 K": -47, "900 K": -61}, "overlap_of_these_bands_eV": 0.48}, "structure": {"cell": {"a": 13.596, "b": 4.059, "c": 10.013, "beta": 120.19}, "sites": [["Sc", "4i", 0.1911, 0, 0.2891], ["Sc", "4i", 0.4105, 0, 0.0923], ["Ge", "2a", 0, 0, 0], ["Te", "4i", 0.1949, 0, 0.799], ["Te", "4i", 0.3987, 0, 0.5968]], "relaxed_in": "r²SCAN+rVV10", "starting_structure": "a calculated one from the Alexandria database"}, "ground_state": {"method": "r²SCAN+rVV10", "program": "dft", "energy_above_hull_meV_per_atom": 3, "magnetic_order": "none"}, "notes_on_the_results": {"notes": ["The bands are r²SCAN's, corrected by a fit to HSE06's own levels at 41 k-points. Near the edges the fit misses a point that is left out of it by about 3 meV, on average.", "The bands have an overlap of 0.48 eV, against an overlap of 0.60 eV in r²SCAN with spin–orbit coupling. A narrow gap or an overlap can change much with the method, and these results with it. HSE06 was made self-consistent on a thin k-mesh, which can widen a narrow gap by about 0.05 eV.", "Within 0.3 eV of their bottom, the conduction bands have minima at the zone-boundary point k = (0.5, 0.5, 0) (2 valleys) and at the zone-boundary point k = (1, 0, 0) (one valley, 0.10 eV higher). Here k is in the reciprocal axes of the conventional cell. Valleys with a barrier of under 15 meV between them count as one. Where two bands cross, the interpolation can make the crossing look like a valley.", "The sums count the calculated bands' states within 1.2 eV of the band edges, with BoltzTraP2's limit on the Fermi function's argument (fd._FD_XMAX) set to 60. For the second set, our script finds the mean squared velocity at each energy in bins of 0.005 meV, on up to eight randomly shifted k-meshes.", "BoltzTraP2 interpolated the bands from 1,948 k-points that symmetry leaves distinct, and misses further points near the edges by about 2 meV. The crystal's lattice planes lie up to 8.7 Å apart, so each k-point near a band edge was put on a line of 12 across the zone, at right angles to those planes. As a check, the sums were repeated with lines of half as many, and with a Fourier series that is smoother from one line to the next, and on a coarser mesh of the interpolated bands, each time with other random shifts. That changes the given tables of Seebeck coefficients and conductivities by 1% or less, with a coefficient's size taken as at least 86 μV/K and at most 500.", "If the real crystal has a gap, even HSE06 may leave it too narrow or closed, since the structure was relaxed without one, which can move the bonds that set it.", "The undoped crystal's own electrons and holes change the coefficient by 10 μV/K or more up to 10²⁰ per cm³ at 300 K, up to 10²⁰ at 600 K and up to 10²¹ at 900 K, and the second set's often at heavier doping and lower temperature too. Those values hang on the overlap, and on giving electrons and holes the same relaxation time.", "The undoped values hang on the overlap, and the coefficient above all on the assumption that electrons and holes have the same relaxation time. At 300, 600 and 900 K the two sets disagree even in its sign, so the bands alone don't settle it.", "The highest power factor is sought among the dopings of 10¹⁷ to 10²¹ per cm³ that give the coefficient the carriers' own sign, and leave the Fermi level within 0.5 eV of the overlap. At 300, 600 and 900 K its coefficient is under 100 μV/K in size, so the carriers' own conduction of heat would leave a poor thermoelectric.", "The remaining notes are on the crystal's structure and ground state.", "Spin–orbit coupling takes the ground state's density of states at the Fermi level from 0.09 to 0.12 per eV per atom."]}, "run_times": {"this_property": ["r²SCAN single point (9 atoms, 48 k-points): 9 s on 4 vCPUs (AMD EPYC).", "r²SCAN single point (9 atoms, 400 k-points): 13 s on 16 vCPUs (AMD EPYC).", "r²SCAN single point with band energies (9 atoms, 200 k-points, bands at 239 k-points): 25 s on 16 vCPUs (AMD EPYC).", "r²SCAN single point with band energies (9 atoms, 200 k-points, bands at 12 k-points): 28 s on 4 vCPUs (AMD EPYC).", "r²SCAN+SOC single point with band energies, 24 runs (9 atoms, 216 k-points): from 29 s (bands at 13 k-points) to 3.2 min (bands at 111 k-points) on 16 vCPUs, summing to 28 min.", "Gaussian-process model of a hybrid's correction to the bands, 3 runs: 2 to 3 s each on 4 vCPUs (AMD EPYC), summing to 7 s.", "HSE06+SOC single point with band energies, 2 runs (9 atoms, 24 k-points, light settings): 14 min (bands at 12 k-points) and 16 min (bands at 18 k-points) on 16 vCPUs (AMD EPYC).", "BoltzTraP2, band interpolation and Boltzmann transport, 3 runs (9 atoms, 9 bands): from 85 s (1,561 irreducible k-points) to 2.1 min (1,948 irreducible k-points) on 16 vCPUs, summing to 5.6 min.", "BoltzTraP2, band interpolation and Boltzmann transport (9 atoms, 9 bands, 1,948 irreducible k-points): 53 s on 4 vCPUs (Intel Xeon).", "BoltzTraP2, band interpolation and search for valleys (9 atoms, 9 bands, 621 irreducible k-points): 31 s on 4 vCPUs (Intel Xeon).", "Together these used 17 vCPU-hours."]}}